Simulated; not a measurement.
{"formula": "YPd3Cu2", "space_group": "P6/mmm", "property": "plasma frequency and Fermi velocity", "method": {"name": "r²SCAN", "program": "The DFT code and BoltzTraP2 26.3.1", "known_error": "In our tests on 28 metals, its plasma frequencies missed the measured ones by 13% in the median and were mostly too high, most of all in the magnets Fe and FeSn, at 1.7 and 2.6 times the measured."}, "notes": ["BoltzTraP2 interpolated the bands from 180 irreducible k-points. The sums over the Fermi surface are at 300 K, without spin–orbit coupling. The plasma frequency is Drude's, unscreened. All electrons are taken to have one mean free path λ, which isn't calculated. Correlations that make electrons heavier are left out."], "structure": {"cell": {"a": 5.324, "c": 4.043}, "sites": [["Y", "1a", 0, 0, 0], ["Pd", "3g", 0.5, 0, 0.5], ["Cu", "2c", "1/3", "2/3", 0]], "relaxed_in": "r²SCAN", "starting_structure": "a calculated one from the Alexandria database"}, "values": {"plasma_frequency_eV": 4.48, "rms_fermi_velocity_1e5_m_per_s": 5.24, "resistivity_times_mean_free_path_1e-16_ohm_m2": 13.8, "lowest_plasma_frequency_eV": 3.99, "highest_plasma_frequency_eV": 5.34, "resistivity_times_mean_free_path_along_best_axis_1e-16_ohm_m2": 11.0, "resistivity_times_mean_free_path_along_worst_axis_1e-16_ohm_m2": 15.8}, "ground_state": {"method": "r²SCAN", "program": "dft", "energy_above_hull_meV_per_atom": 126, "magnetic_order": "none"}, "notes_on_the_results": {"notes": ["The plasma frequency is 3.99 eV in the ab plane and 5.34 along c, with a root mean square of 4.48. On their own k-mesh, these sums have 0.46 states per eV and atom at the Fermi level.", "The resistivity times λ is 15.8 × 10⁻¹⁶ Ω m² in the ab plane and 11.0 along c, with a harmonic mean of 13.8."]}, "run_times": {"this_property": ["r²SCAN single point with band energies, 3 runs (6 atoms, 640 k-points): from 12 s (bands at 84 k-points) to 31 s (bands at 320 k-points) on 4 vCPUs (Intel Xeon), summing to 55 s.", "BoltzTraP2, band interpolation and Boltzmann transport, 2 runs (6 atoms, 6 bands): 5 s (84 irreducible k-points) and 6 s (180 irreducible k-points) on 4 vCPUs (AMD EPYC).", "Together these used 4.4 vCPU-minutes."]}}